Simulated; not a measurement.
{"formula": "Cs2Zn3GeAs4", "space_group": "C222", "property": "orbital make-up of the electronic states", "method": {"name": "r²SCAN+rVV10, with Löwdin's projections of the states", "program": "our DFT code", "known_error": "In our tests on 61 crystals, our DFT code and VASP agreed within 0.05 eV on a centre and 1 point on a share nine times in ten, but another choice of orbitals often changes a share by 10 to 60% of itself, and typically moves a centre by 0.1 eV, or by 0.3 for an early metal's d and 0.7 for a metal's p."}, "notes": ["Our DFT code projects the states on free atoms' orbitals, made orthogonal by Löwdin's method, and our own script averages over energy, so counts and shares are approximate.", "A shell's centre is the mean energy of the middle 80% of its filled states, over all its element's atoms, and its marks are the means around their 10% and 90% points. Its count includes its share of the bonds, so a formally empty shell has one too.", "In our tests against measurement (in arXiv:1505.05245 and arXiv:2007.11150), r²SCAN put the d states of Zn and Cd 1.6 to 3.2 eV too high.", "Energies are from the Fermi level, and states are counted down to −17 eV. A shell may have gaps between its marks, so its centre is a mean and needn't be a level. Weight in a distant band can pull a mark far out, and the centre too.", "Densities of states are of both spins, and are converged to about 5%, except beside narrow peaks and in dips. Those at the Fermi level are averaged over about 0.1 eV, so beside a steep edge they take in its tail.", "The empty d shell of Cs isn't projected on, though those of Ca, Sr and Ba are. So the other atoms' figures take in part of that weight, and can read up to about a fifth higher than they would beside one of those three.", "The rest of the states lies in shells that aren't named, such as most elements' outer s, or in no orbital, as between the atoms. Most metals' empty p shells aren't projected on, so their neighbours' counts and shares take in part of that weight.", "These states are calculated without spin–orbit coupling, which would split Cs 5p."], "caution": "The crystal's structure or ground state is in some doubt; see the notes after the results.", "values": {"filled_shells": {"Cs 5p": {"electrons_per_atom": 6.0, "centre_eV": -9.24, "lower_mark_eV": -9.6, "upper_mark_eV": -8.7}, "Zn 3d": {"electrons_per_atom": 10.0, "centre_eV": -7.21, "lower_mark_eV": -7.6, "upper_mark_eV": -6.9}, "Ge 4s": {"electrons_per_atom": 1.3, "centre_eV": -9.57, "lower_mark_eV": -12.9, "upper_mark_eV": -6.3}, "Ge 4p": {"electrons_per_atom": 2.5, "centre_eV": null, "lower_mark_eV": null, "upper_mark_eV": -2.2}, "As 4s": {"electrons_per_atom": 1.8, "centre_eV": -10.37, "lower_mark_eV": -12.4, "upper_mark_eV": -5.1}, "As 4p": {"electrons_per_atom": 4.3, "centre_eV": -2.43, "lower_mark_eV": -6.1, "upper_mark_eV": -0.6}}, "states_at_the_fermi_level_per_eV_per_atom": 0.08, "mean_states_per_eV_per_atom_in_ranges_from_the_fermi_level": {"−1.5 to 0 eV": 0.45, "−0.3 to 0 eV": 0.22, "0 to 0.3 eV": 0.035, "0 to 1.5 eV": 0.11}, "shares_at_the_fermi_level_percent": {"As 4p": 80, "Ge 4s": 4, "Zn 3d": 3, "the rest": 13}, "states_at_the_fermi_level_per_eV_per_atom_of_its_element": {"Zn 3d": 0.007, "Ge 4s": 0.031, "Ge 4p": 0.002, "As 4s": 0.0, "As 4p": 0.16}}, "structure": {"cell": {"a": 5.821, "b": 15.123, "c": 5.813}, "sites": [["Cs", "4k", 0.25, 0.25, 0.2446], ["Zn", "2a", 0, 0, 0], ["Zn", "2b", 0, 0.5, 0], ["Zn", "2c", 0.5, 0, 0.5], ["Ge", "2d", 0, 0, 0.5], ["As", "8l", 0.2425, 0.0992, 0.7419]], "relaxed_in": "r²SCAN+rVV10", "starting_structure": "a calculated one, made by putting other elements into a structure from the Materials Project or the Crystallography Open Database and relaxing it with the learned potential PET-OMat"}, "ground_state": {"method": "r²SCAN+rVV10", "program": "our DFT code", "energy_above_hull_meV_per_atom": 0, "magnetic_order": "none"}, "notes_on_the_results": {"notes": ["Part of Ge 4p lies far down, among the s bands, which pull its lower mark down to −11.3 eV, and can pull its centre too, which comes out at −5.39 eV, so neither is given as a value.", "Within 1.5 eV of the Fermi level the density of states, per eV and atom and averaged over about 0.1 eV, is highest (0.66) at −0.90 eV. It stays above half of that from −2.58 to −0.38 eV, which reaches beyond those 1.5 eV. Within 1.5 eV of the Fermi level it is lowest (0.037) at +0.20 eV.", "The remaining notes are on the crystal's structure and ground state.", "The ground state's bands, in r²SCAN+rVV10, touch or overlap only slightly, and that functional can close a real gap."]}, "run_times": {"this_property": ["Our DFT code, r²SCAN+rVV10 single point with density of states (10 atoms, 294 k-points, 12×12×12 k-mesh for the density of states): 45 s on 16 vCPUs (AMD EPYC)."]}}